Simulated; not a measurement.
{"formula": "CdGeAs2", "space_group": "I-42d", "property": "an insulator's quasiparticle gap, as photoemission measures it", "method": {"name": "G₀W₀, starting from the crystal as relaxed in r²SCAN+rVV10", "program": "dft", "settings": {"start": "PBE"}, "in_general": "One step of many-body perturbation theory corrects a starting functional's band edges for screened exchange and correlation. Excitons, phonons and spin–orbit coupling, which usually lower absorption edges, are left out. Started from r²SCAN it averaged 0.1 eV above 24 simple solids' measured gaps, and started from HSE06 0.3, scattering by 0.2. From r²SCAN, shallow filled d levels left gaps too narrow, by 1.4 eV in CuCl and 0.5 in ZnO, probably partly because our basis is incomplete. The DFT code calculates the quasiparticle levels. Our own scripts extrapolate them in plane waves and k-points, interpolate the corrections onto the crystal's denser bands, and for heavy atoms may estimate spin–orbit coupling from its effect in r²SCAN."}, "structure": {"cell": {"a": 5.956, "c": 11.243}, "sites": [["Cd", "4a", 0, 0, 0], ["Ge", "4b", 0, 0, 0.5], ["As", "8d", 0.2784, 0.25, 0.125]], "relaxed_in": "r²SCAN+rVV10", "starting_structure": "a calculated one from the Materials Project"}, "values": {"band_gap_by_G₀W₀_from_PBE_in_eV": null, "least_direct_gap_by_G₀W₀_from_PBE_in_eV": null, "excess_of_the_least_direct_gap_over_the_band_gap_by_G₀W₀_from_PBE_in_eV": null}, "notes_on_the_results": {"notes": ["G₀W₀ from PBE: no result. It moves a filled level above an empty one. Either PBE has the bands at the gap in the wrong order, or our one step of GW wrongly closes a narrow gap, as its incomplete basis wrongly narrows r²SCAN's in pyrite. It counts as no value, but on 75 k-points and with nothing extrapolated, the start's gap was 0.20 eV, and G₀W₀'s was −0.27."]}, "run_times": {"this_calculation": ["G₀W₀@PBE quasiparticle energies with their ground state, 4 runs (8 atoms): from 45 s (4 k-points, 517 bands, 100 eV screening cutoff) to 5.9 min (32 k-points, 517 bands, 100 eV screening cutoff) on 4 vCPUs, summing to 15 min.", "G₀W₀@PBE quasiparticle energies with their ground state, 2 runs (8 atoms): 3.7 min (16 k-points, 1,024 bands, 165 eV screening cutoff) and 6.9 min (75 k-points, 517 bands, 100 eV screening cutoff) on 16 vCPUs.", "Together these used 3.8 vCPU-hours."]}}